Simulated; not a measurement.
{"formula": "AgBiP2Se6", "space_group": "R-3", "property": "relaxed structure and ground state", "method": {"name": "RPBE", "program": "dft", "in_general": "The crystal is relaxed with density functional theory in a plane-wave PAW code, using RPBE, a GGA functional, with spin. DFT starts from a learned potential's guess (PET-MAD or PET-OMat) where that lies near the starting structure, and from the starting structure too where the guess goes far. A few collinear magnetic orders are tried wherever a moment survives, and the relaxation keeps the starting symmetry unless such an order lowers it. All this is at 0 K, for perfectly ordered crystals, without zero-point energy, spin–orbit coupling, a Hubbard U or long-range dispersion forces.", "caveats": ["Spin–orbit coupling, which is left out, may narrow or close this gap. In our tests on 266 insulators with bismuth, pooled over methods from PBE and r²SCAN to hybrids and G₀W₀, it took 0.45 eV off the gap in the median, and up to 1.7."]}, "caution": "Some of these results are doubtful; see the notes after them.", "values": {"volume_Å3_per_atom": 36.03, "density_g_per_cm3": 3.93, "formation_energy_eV_per_atom": -0.179, "band_gap_eV": 1.44, "least_direct_gap_eV": 1.57, "magnetic_order": "none"}, "structure": {"cell": {"a": 6.881, "c": 52.721}, "sites": [["Ag", "6c", 0, 0, 0.0836], ["Bi", "6c", 0, 0, 0.4168], ["P", "6c", 0, 0, 0.2281], ["P", "6c", 0, 0, 0.2716], ["Se", "18f", -0.0228, 0.3384, 0.6176], ["Se", "18f", 0.0274, 0.6708, 0.8821]], "relaxed_in": "RPBE", "starting_structure": "a measured one from the Crystallography Open Database", "before_relaxation": {"space_group": "R-3", "cell": {"a": 6.652, "c": 39.615}, "sites": [["Ag", "6c", 0, 0, 0.0944], ["Bi", "6c", 0, 0, 0.412], ["P", "6c", 0, 0, 0.2221], ["P", "6c", 0, 0, 0.279], ["Se", "18f", 0.0012, 0.3761, 0.6278], ["Se", "18f", 0.0098, 0.6437, 0.8712]]}}, "measured": ["Measured at an unlisted temperature: a = 6.652 Å and c = 39.615 Å (Gave et al., Inorganic Chemistry, 2005; COD 4327327). The relaxed volume is 42.4% larger. In the measured cell, the relaxed fractional coordinates put the farthest atom 0.46 Å from its measured place. One Ag atom's 6 nearest Se in the measured crystal lie at a mean of 2.90 Å, and in the relaxed one the same atoms lie at a mean of 2.98 Å. One Bi atom's 6 nearest Se in the measured crystal lie at a mean of 2.95 Å, and in the relaxed one the same atoms lie at a mean of 3.02 Å. Either the calculation or the measurement may be at fault, since published coordinates are often much less sure than the cell."], "notes_on_the_results": {"notes": ["Relaxed AgBiP₂Se₆: space group R-3, 20 atoms in the primitive cell, 36.03 Å³ per atom, 3.93 g/cm³", "Neighbours: Ag has 6 Se at 2.98 Å [AgSe₆ octahedron, angles 87 to 98°]. Bi has 6 Se (3 at 3.01 and 3 at 3.02 Å) [BiSe₆ octahedron, angles 87 to 96°]. P1 has 3 Se at 2.22 Å and 1 P at 2.30 Å. P2 has 3 Se at 2.22 Å and 1 P at 2.30 Å. Se1 has 1 P at 2.22 Å, 1 Ag at 2.98 Å and 1 Bi at 3.02 Å. Se2 has 1 P at 2.22 Å, 1 Ag at 2.98 Å and 1 Bi at 3.01 Å. The shortest Ag–Bi distance is 3.97 Å.", "The strongest bonds, judged by their lengths, form layers, and the shortest contact between those is Se–Se at 5.55 Å.", "DFT ends in this structure both from the starting structure and from a learned potential's guess.", "Formation energy: −0.179 eV per atom, from fcc Ag (space group Fm-3m), rhombohedral Bi (space group R-3m), black P (space group Cmce; measured enthalpies usually start from red P or else from white P, which lies higher) and trigonal Se (space group P3_121).", "Magnetism: no moments survive from a start with parallel spins.", "Band gap (RPBE): 1.44 eV, indirect, from a point near k = (0.33, 0.33, 0.28) to Γ. The least direct gap is 1.57 eV, at a point near k = (0.67, −0.33, 0.22). Spin–orbit coupling, which is left out, may narrow or close this gap. In our tests on 266 insulators with bismuth, pooled over methods from PBE and r²SCAN to hybrids and G₀W₀, it took 0.45 eV off the gap in the median, and up to 1.7. Here k is in the reciprocal axes of the conventional cell."], "on_the_method": {"caveats": ["Its layers, chains or molecules are all but unbound in this functional, so its volume probably depends on where the relaxation stopped."]}}, "run_times": {"this_calculation": ["RPBE single point, 2 runs (20 atoms, 25 k-points, spin-polarised): 13 to 14 s each on 4 vCPUs (AMD EPYC).", "RPBE relaxation, 4 runs (20 atoms): from 9 s (16 k-points, 2 steps) to 37 s (25 k-points, 10 steps) on 4 vCPUs (AMD EPYC), summing to 83 s.", "RPBE relaxation (20 atoms, 64 k-points, 2 steps): 11 s on 16 vCPUs (Intel Xeon).", "RPBE single point with band energies, 3 runs (20 atoms, 16 k-points): from 7 s (bands at 27 k-points) to 34 s (bands at 60 k-points) on 16 vCPUs (AMD EPYC), summing to 62 s.", "RPBE single point with band energies (20 atoms, 16 k-points, bands at 15 k-points): 14 s on 4 vCPUs (AMD EPYC).", "Together these used 28 vCPU-minutes."]}}